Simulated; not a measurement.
{"formula": "La2RhAu", "space_group": "Amm2", "property": "surface energy and work function", "of": {"face": "(1 0 0)", "terminations": ["LaAu, with LaRh at 2.30 Å beneath it as cut", "LaRh, with LaAu at 2.30 Å beneath it as cut"]}, "method": {"name": "r²SCAN on a slab", "program": "dft", "known_error": "In our r²SCAN tests, work functions were 0.2 eV too low on average and up to 0.7 (37 faces of 16 crystals), and five elements' mean surface energies within 21% of measurement; compounds' are untested."}, "notes": ["The surface stress is rough: in our test on one face of a metal, it went from 0.8 to 1.9 N/m with the mesh and the thickness.", "The cut breaks 13.4 La–La (3.86 to 3.87 Å), 8.9 La–Au (3.19 Å), 8.9 La–Rh (3.11 Å) and 4.5 Rh–Au (3.06 Å) bonds per nm², for the two new faces together.", "The slab's two sides differ, so its energy and stress are their means, and any pair of numbers is in the order of the terminations.", "The slab is bare and stoichiometric. A learned potential (PET-OMat) chose its cut and starting positions, from which r²SCAN relaxed it, with its middle held. A reconstruction may have been missed, and no other thickness was tried.", "The values leave out spin–orbit coupling."], "structure": {"cell": {"a": 4.601, "b": 4.133, "c": 10.831}, "sites": [["La", "2a", 0, 0, 0], ["La", "2b", 0.5, 0, 0.2857], ["Rh", "2a", 0, 0, 0.7584], ["Au", "2b", 0.5, 0, 0.5718]], "relaxed_in": "r²SCAN", "starting_structure": "a calculated one from the Alexandria database", "slab": {"atoms": 12, "thickness_A": 13.8, "surface_cell": {"a": 4.13, "b": 5.8, "gamma": 110.9}}}, "values": {"mean_surface_energy_J_per_m2": 0.94, "work_function_eV": [3.17, 2.71], "mean_tensile_surface_stress_averaged_over_directions_N_per_m": 0.4, "outer_atoms_move_out_from_slab_middle_A": [{"La": -0.17, "Au": -0.09}, {"La": 0.01, "Rh": -0.24}]}, "ground_state": {"method": "r²SCAN", "program": "dft", "energy_above_hull_meV_per_atom": 15, "magnetic_order": "none"}, "notes_on_the_results": {"notes": ["Another cut of this face gives 0.96 J/m².", "The remaining notes are on the crystal's structure and ground state.", "Another structure of this formula, one from Alexandria in space group P2_1/m, lies 10 meV per atom below the crystal."]}, "run_times": {"this_property": ["The learned potential PET-OMat, first guess at the structure, which DFT may not use (4 atoms): 19 s on 4 vCPUs (AMD EPYC).", "The learned potential PET-OMat, screening and relaxations of candidate slabs, 3 runs (at most 112 atoms): from 33 s (1 face) to 1.9 min (13 faces) on 16 vCPUs, summing to 3.1 min.", "r²SCAN relaxation in a fixed cell, 5 runs (cell with vacuum): from 24 s (12 atoms, 72 k-points, 5 steps) to 1.8 min (20 atoms, 42 k-points, 5 steps) on 16 vCPUs, summing to 5.5 min.", "r²SCAN single point, 7 runs: from 23 s (12 atoms, 168 k-points, cell with vacuum) to 2.2 min (24 atoms, 70 k-points, cell with vacuum) on 16 vCPUs, summing to 6.2 min.", "r²SCAN single point, 2 runs (4 atoms): 1.8 min (2,016 k-points) and 2.0 min (1,980 k-points) on 4 vCPUs (Intel Xeon).", "Together these used 4.2 vCPU-hours.", "These runs were for 5 cuts of its faces together."]}}